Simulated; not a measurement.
{"formula": "Sc2Pd3", "space_group": "Cmcm", "property": "electric field gradients and quadrupole couplings", "method": {"name": "r²SCAN", "program": "our DFT code", "known_error": "In our tests on 74 crystals, 83 quadrupole couplings of various elements lay typically 10% from the measured ones, and within 25% four times in five, though small ones can be far off."}, "notes": ["The gradients are for atoms at rest. Vzz is the tensor's principal value of largest size. A coupling is the size of eQVzz/h, for the isotope's tabulated quadrupole moment Q (Stone, IAEA, INDC(NDS)-0833, 2021). A site's number counts its element's sites in the structure's order."], "caution": "Some of these results are doubtful; see the notes after them.", "structure": {"cell": {"a": 15.012, "b": 4.8, "c": 4.752}, "sites": [["Sc", "8g", 0.1086, 0.2352, 0.25], ["Pd", "4c", 0, 0.7325, 0.25], ["Pd", "8g", 0.1972, 0.7169, 0.25]], "relaxed_in": "r²SCAN", "starting_structure": "a calculated one from the Alexandria database"}, "values": {"sites": {"Sc": {"Vzz_1e21_V_per_m2": 0.91, "asymmetry": 0.01, "Vzz_axis": "towards a neighbouring Pd", "isotope": "45Sc", "quadrupole_coupling_size_MHz": 4.84, "highest_NQR_line_MHz": 1.04}, "Pd1": {"Vzz_1e21_V_per_m2": -4.4, "asymmetry": 0.16, "isotope": "105Pd", "quadrupole_coupling_size_MHz": 70.3, "highest_NQR_line_MHz": 21.0}, "Pd2": {"Vzz_1e21_V_per_m2": -5.18, "asymmetry": 0.19, "isotope": "105Pd", "quadrupole_coupling_size_MHz": 82.7, "highest_NQR_line_MHz": 24.6}}}, "ground_state": {"method": "r²SCAN", "program": "our DFT code", "energy_above_hull_meV_per_atom": 32, "magnetic_order": "none"}, "notes_on_the_results": {"notes": ["At Sc, a coarser mesh of k-points changes the gradient by 6%.", "Among the atoms of Sc, Vzz lies along 2 different directions.", "The gradient at Pd1 and Pd2 is what is left of large parts that cancel. In our repeats of gradients over 0.3 × 10²¹ V/m² that passed our other checks, our DFT code's and VASP's sizes differed by over a quarter at 3 of 36 sites of Pd and 12 of 55 of Pt.", "At Pd1 and Pd2, a coarser mesh of k-points may change the gradient by up to a quarter, or by 0.04 × 10²¹ V/m² where it is small."]}, "run_times": {"this_property": ["Our DFT code, r²SCAN single point with electric field gradients, 2 runs (10 atoms): 16 s (1,080 k-points) and 27 s (2,304 k-points) on 16 vCPUs (AMD EPYC)."]}}